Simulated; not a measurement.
{"series": "A radical breaks one of a surface atom's bonds (the etchant: Cl; the surface: Si(100)-(2×1), with one Cl on each dimer atom; the site: 1; the bond: to *SiCl (a dimer bond); the atom's end groups: Cl; the atom's bonds to the solid: 3; the atom that the radical attacks: the reacting one)", "what_changes": "the strain, in %", "about": "These values are gathered from the members' own records, and the series may have further members that aren't given here. A pair of members is compared in the methods that have both. The methods disagree on it if two put it in opposite orders, each by more than any stated margin, and it's otherwise too close to tell if one is within that margin. Signs are counted likewise. A percentage is null where the mean size is within the margin. Agreement between methods doesn't show that they're right.", "quantities": [{"quantity": "the largest rise on the whole way from the reactants to the products, any desorption included, in eV", "methods_and_checks": ["Plane-wave PAW DFT on slabs in the DFT code, with no zero-point terms. A learned potential proposed the structures, r²SCAN+rVV10 converged them, and any other method is a single point on those. For five abstractions of H from silanes and germane by H or Br atoms in the gas, whose measured activation energies are 0.03 to 0.22 eV, r²SCAN+rVV10 and HSE06-D3(BJ) gave no barrier, and CCSD(T) on r²SCAN+rVV10's paths was 67% too low, so all missed our mark. The highest step of one atom's removal didn't predict the measured activation energies of eight whole etches of Si and SiO₂, and missed our mark. Three of those, all by halogens or their atoms, had a stage for which no path to a stable product was found, and the other five were off by 0.8 eV on average (about 80%). RPBE has no dispersion term, so can put a state that dispersion binds, as it does a large adsorbed molecule, far too high. The methods' agreement is therefore also counted without it. A value “on a cluster” is a hybrid's on the slab, corrected to the named method on a cluster that is cut from it, and so isn't independent of that hybrid's."], "members": [{"member": "-2", "note": "Its own record lists a doubt. One of its states has partly filled levels, and so no true spin state. Its path was found by leading the etchant in along one line, and a free one may react elsewhere first.", "r²SCAN+rVV10": 0.06, "HSE06-D3(BJ)": 0.09, "rev-vdW-DF2": 0.14, "RPBE": 0.28}, {"member": "0", "note": "No saddle was found. Its own record lists a doubt.", "r²SCAN+rVV10": 0.0}, {"member": "2", "note": "Its radical was led past another atom, on which a free one would probably rest."}]}, {"quantity": "the adsorption energy, in eV", "methods_and_checks": ["Plane-wave PAW DFT on slabs in the DFT code, with no zero-point terms. A learned potential proposed the structures, r²SCAN+rVV10 converged them, and any other method is a single point on those. For five abstractions of H from silanes and germane by H or Br atoms in the gas, whose measured activation energies are 0.03 to 0.22 eV, r²SCAN+rVV10 and HSE06-D3(BJ) gave no barrier, and CCSD(T) on r²SCAN+rVV10's paths was 67% too low, so all missed our mark. The highest step of one atom's removal didn't predict the measured activation energies of eight whole etches of Si and SiO₂, and missed our mark. Three of those, all by halogens or their atoms, had a stage for which no path to a stable product was found, and the other five were off by 0.8 eV on average (about 80%). RPBE has no dispersion term, so can put a state that dispersion binds, as it does a large adsorbed molecule, far too high. The methods' agreement is therefore also counted without it. A value “on a cluster” is a hybrid's on the slab, corrected to the named method on a cluster that is cut from it, and so isn't independent of that hybrid's."], "members": [{"member": "-2", "note": "Its own record lists a doubt. One of its states has partly filled levels, and so no true spin state.", "r²SCAN+rVV10": -0.3, "CCSD(T) on a cluster": -0.09, "HSE06-D3(BJ)": -0.23, "rev-vdW-DF2": -0.42, "RPBE": -0.14, "ωB97M-V on a cluster": -0.14}, {"member": "0", "note": "Its own record lists a doubt.", "r²SCAN+rVV10": -0.3, "CCSD(T) on a cluster": -0.07, "HSE06-D3(BJ)": -0.23, "rev-vdW-DF2": -0.41, "RPBE": -0.12, "ωB97M-V on a cluster": -0.14}, {"member": "2", "note": "Its own record lists a doubt.", "r²SCAN+rVV10": -0.3, "CCSD(T) on a cluster": -0.07, "HSE06-D3(BJ)": -0.23, "rev-vdW-DF2": -0.4, "RPBE": -0.11, "ωB97M-V on a cluster": -0.13}], "agreement": {"margin": 0.03, "all methods but CCSD(T) on a cluster and RPBE and ωB97M-V on a cluster": {"on_each_member's_sign": {"agree": 3, "disagree": 0}, "on_each_pair's_order": {"agree": 0, "disagree": 0, "too_close_to_tell": 3}}, "all methods": {"on_each_member's_sign": {"agree": 3, "disagree": 0}, "on_each_pair's_order": {"agree": 0, "disagree": 0, "too_close_to_tell": 3}}, "HSE06-D3(BJ) against r²SCAN+rVV10": {"on_each_member's_sign": {"agree": 3, "disagree": 0}, "on_each_pair's_order": {"agree": 0, "disagree": 0, "too_close_to_tell": 3}, "mean_difference": 0.07, "mean_absolute_difference_as_percent_of_the_mean_size": 23.3, "mean_absolute_difference_in_changes_between_members_as_percent_of_their_mean_size": null}, "rev-vdW-DF2 against r²SCAN+rVV10": {"on_each_member's_sign": {"agree": 3, "disagree": 0}, "on_each_pair's_order": {"agree": 0, "disagree": 0, "too_close_to_tell": 3}, "mean_difference": -0.11, "mean_absolute_difference_as_percent_of_the_mean_size": 36.7, "mean_absolute_difference_in_changes_between_members_as_percent_of_their_mean_size": null}, "CCSD(T) on a cluster against r²SCAN+rVV10": {"on_each_member's_sign": {"agree": 3, "disagree": 0}, "on_each_pair's_order": {"agree": 0, "disagree": 0, "too_close_to_tell": 3}, "mean_difference": 0.223, "mean_absolute_difference_as_percent_of_the_mean_size": 74.4, "mean_absolute_difference_in_changes_between_members_as_percent_of_their_mean_size": null}, "RPBE against r²SCAN+rVV10": {"on_each_member's_sign": {"agree": 3, "disagree": 0}, "on_each_pair's_order": {"agree": 0, "disagree": 0, "too_close_to_tell": 3}, "mean_difference": 0.177, "mean_absolute_difference_as_percent_of_the_mean_size": 58.9, "mean_absolute_difference_in_changes_between_members_as_percent_of_their_mean_size": null}, "ωB97M-V on a cluster against r²SCAN+rVV10": {"on_each_member's_sign": {"agree": 3, "disagree": 0}, "on_each_pair's_order": {"agree": 0, "disagree": 0, "too_close_to_tell": 3}, "mean_difference": 0.163, "mean_absolute_difference_as_percent_of_the_mean_size": 54.4, "mean_absolute_difference_in_changes_between_members_as_percent_of_their_mean_size": null}}}, {"quantity": "the reaction energy, in eV", "methods_and_checks": ["Plane-wave PAW DFT on slabs in the DFT code, with no zero-point terms. A learned potential proposed the structures, r²SCAN+rVV10 converged them, and any other method is a single point on those. For five abstractions of H from silanes and germane by H or Br atoms in the gas, whose measured activation energies are 0.03 to 0.22 eV, r²SCAN+rVV10 and HSE06-D3(BJ) gave no barrier, and CCSD(T) on r²SCAN+rVV10's paths was 67% too low, so all missed our mark. The highest step of one atom's removal didn't predict the measured activation energies of eight whole etches of Si and SiO₂, and missed our mark. Three of those, all by halogens or their atoms, had a stage for which no path to a stable product was found, and the other five were off by 0.8 eV on average (about 80%). RPBE has no dispersion term, so can put a state that dispersion binds, as it does a large adsorbed molecule, far too high. The methods' agreement is therefore also counted without it. A value “on a cluster” is a hybrid's on the slab, corrected to the named method on a cluster that is cut from it, and so isn't independent of that hybrid's."], "members": [{"member": "-2", "note": "Its own record lists a doubt. One of its states has partly filled levels, and so no true spin state.", "r²SCAN+rVV10": -1.38, "CCSD(T) on a cluster": -1.16, "HSE06-D3(BJ)": -1.37, "rev-vdW-DF2": -1.36, "RPBE": -0.51, "ωB97M-V on a cluster": -1.34}, {"member": "0", "note": "Its own record lists a doubt.", "r²SCAN+rVV10": -1.6, "CCSD(T) on a cluster": -1.4, "HSE06-D3(BJ)": -1.6, "rev-vdW-DF2": -1.57, "RPBE": -0.74, "ωB97M-V on a cluster": -1.57}, {"member": "2", "note": "Its own record lists a doubt. It's to the lowest product found. The path's own is -1.80 eV in r²SCAN+rVV10. In the lowest product one of the etchant's atoms bridges two others.", "r²SCAN+rVV10": -1.89, "HSE06-D3(BJ)": -1.81, "rev-vdW-DF2": -1.89, "RPBE": -0.97}], "agreement": {"margin": 0.03, "all methods but CCSD(T) on a cluster and RPBE and ωB97M-V on a cluster": {"on_each_member's_sign": {"agree": 3, "disagree": 0}, "on_each_pair's_order": {"agree": 3, "disagree": 0}}, "all methods": {"on_each_member's_sign": {"agree": 3, "disagree": 0}, "on_each_pair's_order": {"agree": 3, "disagree": 0}}, "HSE06-D3(BJ) against r²SCAN+rVV10": {"on_each_member's_sign": {"agree": 3, "disagree": 0}, "on_each_pair's_order": {"agree": 3, "disagree": 0}, "mean_difference": 0.03, "mean_absolute_difference_as_percent_of_the_mean_size": 1.8, "mean_absolute_difference_in_changes_between_members_as_percent_of_their_mean_size": 15.7}, "rev-vdW-DF2 against r²SCAN+rVV10": {"on_each_member's_sign": {"agree": 3, "disagree": 0}, "on_each_pair's_order": {"agree": 3, "disagree": 0}, "mean_difference": 0.0167, "mean_absolute_difference_as_percent_of_the_mean_size": 1.0, "mean_absolute_difference_in_changes_between_members_as_percent_of_their_mean_size": 5.9}, "RPBE against r²SCAN+rVV10": {"on_each_member's_sign": {"agree": 3, "disagree": 0}, "on_each_pair's_order": {"agree": 3, "disagree": 0}, "mean_difference": 0.883, "mean_absolute_difference_as_percent_of_the_mean_size": 54.4, "mean_absolute_difference_in_changes_between_members_as_percent_of_their_mean_size": 11.8}, "CCSD(T) on a cluster against r²SCAN+rVV10": {"on_each_member's_sign": {"agree": 2, "disagree": 0}, "on_each_pair's_order": {"agree": 1, "disagree": 0}, "mean_difference": 0.21, "mean_absolute_difference_as_percent_of_the_mean_size": 14.1, "mean_absolute_difference_in_changes_between_members_as_percent_of_their_mean_size": 9.1}, "ωB97M-V on a cluster against r²SCAN+rVV10": {"on_each_member's_sign": {"agree": 2, "disagree": 0}, "on_each_pair's_order": {"agree": 1, "disagree": 0}, "mean_difference": 0.035, "mean_absolute_difference_as_percent_of_the_mean_size": 2.3, "mean_absolute_difference_in_changes_between_members_as_percent_of_their_mean_size": 4.5}}}]}